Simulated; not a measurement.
{"formula": "Yb2Pb", "space_group": "P6_3/mmc", "property": "orbital make-up of the electronic states", "method": {"name": "r²SCAN, with Löwdin's projections of the states", "program": "our DFT code", "known_error": "In our tests on 61 crystals, our DFT code and VASP agreed within 0.05 eV on a centre and 1 point on a share nine times in ten, but another choice of orbitals often changes a share by 10 to 60% of itself, and typically moves a centre by 0.1 eV, or by 0.3 for an early metal's d and 0.7 for a metal's p."}, "notes": ["Our DFT code projects the states on free atoms' orbitals, made orthogonal by Löwdin's method, and our own script averages over energy, so counts and shares are approximate.", "A shell's centre is the mean energy of the middle 80% of its filled states, over all its element's atoms, and its marks are the means around their 10% and 90% points. Its count includes its share of the bonds, so a formally empty shell has one too.", "Energies are from the Fermi level, and states are counted down to −12 eV, or −17 for Yb 5d, Pb 6s and Pb 6p. A shell may have gaps between its marks, so its centre is a mean and needn't be a level. Weight in a distant band can pull a mark far out, and the centre too.", "Densities of states are of both spins, and are converged to about 5%, except beside narrow peaks and in dips. Those at the Fermi level are averaged over about 0.1 eV, so beside a steep edge they take in its tail.", "The rest of the states lies in shells that aren't named, such as most elements' outer s, or in no orbital, as between the atoms. Most metals' empty p shells aren't projected on, so their neighbours' counts and shares take in part of that weight.", "The d shell of Yb is wide enough to take in part of the neighbours' states, so its weight in the filled states and at the Fermi level can be too high.", "These states are calculated without spin–orbit coupling, which would split Pb 6p and Yb 4f.", "The remaining notes are on the crystal's structure and ground state.", "r²SCAN binds trivalent Yb too weakly, by about 0.6 eV for each Yb atom beyond its usual error, and divalent YbCl₂ by 0.4, in our tests against measurement. It also puts Yb's filled 4f levels too high, which narrows the gap of a compound of divalent Yb or closes it."], "caution": "Some of these results are doubtful; see the notes after them.", "values": {"filled_shells": {"Yb 5d": {"electrons_per_atom": 1.6, "centre_eV": -2.7, "lower_mark_eV": -8.8, "upper_mark_eV": -0.5}, "Yb 4f": {"electrons_per_atom": 13.8, "centre_eV": -0.27, "lower_mark_eV": -0.4, "upper_mark_eV": -0.2}, "Pb 6s": {"electrons_per_atom": 1.3, "centre_eV": -8.84, "lower_mark_eV": -9.3, "upper_mark_eV": -7.4}, "Pb 6p": {"electrons_per_atom": 2.9, "centre_eV": -2.07, "lower_mark_eV": -3.6, "upper_mark_eV": -1.0}}, "states_at_the_fermi_level_per_eV_per_atom": 0.58, "mean_states_per_eV_per_atom_in_ranges_from_the_fermi_level": {"−1.5 to 0 eV": 6.64, "−0.3 to 0 eV": 21.9, "0 to 0.3 eV": 0.27, "0 to 1.5 eV": 0.75}, "shares_at_the_fermi_level_percent": {"Yb 4f": 83, "Yb 5d": 11, "Pb 6p": 5, "the rest": 1}, "states_at_the_fermi_level_per_eV_per_atom_of_its_element": {"Yb 5d": 0.097, "Yb 4f": 0.72, "Pb 6s": 0.002, "Pb 6p": 0.085}}, "structure": {"cell": {"a": 5.387, "c": 6.945}, "sites": [["Yb", "2a", 0, 0, 0], ["Yb", "2c", "1/3", "2/3", 0.25], ["Pb", "2d", "1/3", "2/3", 0.75]], "relaxed_in": "r²SCAN", "starting_structure": "a calculated one from the Materials Project"}, "ground_state": {"method": "r²SCAN", "program": "our DFT code", "energy_above_hull_meV_per_atom": 0, "magnetic_order": "none"}, "notes_on_the_results": {"notes": ["Averaged over about 0.1 eV, the curve that gives the ranges' means has 0.987 at its own Fermi level, so the figures at the Fermi level depend much on how the states are smeared and sampled.", "Within 1.5 eV of the Fermi level the density of states, per eV and atom and averaged over about 0.1 eV, is highest (38.85) at −0.25 eV. It stays above half of that from −0.38 to −0.18 eV. Within 1.5 eV of the Fermi level it is lowest (0.12) at −0.80 eV.", "The remaining notes are on the crystal's structure and ground state.", "The crystal's relaxation began in space group Pnma with 12 atoms in the primitive cell, and ended within 0.03 Å of the higher symmetry of space group P6_3/mmc.", "Spin–orbit coupling takes the ground state's density of states at the Fermi level from 0.58 to 7.12 per eV per atom. So large a change may come from a sharp peak, and is then unreliable."]}, "run_times": {"this_property": ["Our DFT code, r²SCAN single point with density of states (6 atoms, 320 k-points, 1,960-point k-mesh for the density of states): 46 s on 4 vCPUs (AMD EPYC)."]}}